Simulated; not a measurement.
{"formula": "Sr5GeSb2", "space_group": "Pnma", "property": "spin–orbit splittings at the band edges", "method": {"name": "r²SCAN with spin–orbit coupling", "program": "dft", "known_error": "In our tests on 11 semiconductors with no atom heavier than tellurium, r²SCAN's split-off energies were typically 5% under the measured ones (in Carrier and Wei, arXiv:cond-mat/0403409), while its gaps are usually too narrow, and its spin splittings have had only one test against measurement (Sakano et al., arXiv:1205.3005)."}, "notes": ["The bands, and so the gap, were made self-consistent with spin–orbit coupling, with no atom moved.", "The crystal has an inversion, which with time reversal keeps every level twofold, so no band's spins are split.", "The remaining notes are on the crystal's structure and ground state.", "Without spin–orbit coupling, a narrow gap in r²SCAN+rVV10 of a compound of Sb, Te, Hg or Tl can be too wide as well as too narrow."], "structure": {"cell": {"a": 13.579, "b": 9.879, "c": 8.472}, "sites": [["Sr", "4c", 0.0002, 0.25, 0.0511], ["Sr", "4c", 0.1941, 0.25, 0.6571], ["Sr", "4c", 0.285, 0.25, 0.1794], ["Sr", "8d", 0.0838, 0.5248, 0.3306], ["Ge", "4c", 0.0064, 0.25, 0.4468], ["Sb", "8d", 0.1695, 0.0047, 0.9527]], "relaxed_in": "r²SCAN+rVV10", "starting_structure": "a calculated one from the Alexandria database"}, "values": {"r²SCAN_gap_without_the_coupling_eV": 0.75, "r²SCAN_gap_with_the_coupling_eV": 0.72, "valence_top_at": "Γ", "conduction_bottom_at": "Γ", "valence_spin_splitting_meV": 0, "valence_spin_splitting_coefficient_α_eV_Å": 0, "conduction_spin_splitting_meV": 0, "conduction_spin_splitting_coefficient_α_eV_Å": 0}, "ground_state": {"method": "r²SCAN+rVV10", "program": "dft", "energy_above_hull_meV_per_atom": 0, "magnetic_order": "none"}, "notes_on_the_results": {"notes": ["Without the coupling, neither edge is a threefold level that lies clear of the other bands, so no split-off energy is given."]}, "run_times": {"this_property": ["r²SCAN single point (32 atoms, 12 k-points): 42 s on 4 vCPUs (AMD EPYC).", "r²SCAN single point (32 atoms, 36 k-points): 19 s on 16 vCPUs (AMD EPYC).", "r²SCAN single point with band energies, 2 runs (32 atoms, 24 k-points): 23 s (bands at 4 k-points) and 52 s (bands at 42 k-points) on 16 vCPUs (AMD EPYC).", "r²SCAN+SOC single point with band energies (32 atoms, 18 k-points, with a search for the band edges over many further k-points): 87 s on 16 vCPUs (AMD EPYC).", "Together these used 51 vCPU-minutes."]}}